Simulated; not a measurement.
{"formula": "LaRh2Zn2B", "space_group": "P4/mmm", "property": "a calculation that gave no result", "of": {"calculation": "a search for hops in a learned potential", "settings": {"ion": "Rh", "by": "vacancy"}}, "method": {"name": "a search for hops in a learned potential, for the crystal as relaxed in r²SCAN", "program": "UPET 0.3.1, and the DFT code"}, "structure": {"cell": {"a": 4.133, "c": 5.755}, "sites": [["La", "1a", 0, 0, 0], ["Rh", "2e", 0, 0.5, 0.5], ["Zn", "2h", 0.5, 0.5, 0.2267], ["B", "1b", 0, 0, 0.5]], "relaxed_in": "r²SCAN", "starting_structure": "a calculated one from the Alexandria database"}, "ground_state": {"method": "r²SCAN", "program": "dft", "energy_above_hull_meV_per_atom": 50, "magnetic_order": "none"}, "notes_on_the_results": {"notes": ["No barrier is given for Rh by vacancies, since the lowest path that was found between Rh's own sites needs a hop of 2.92 Å, while Zn's lie 2.60 Å from them, so that a cycle of jumps through those, which isn't tried, may be lower. So DFT had no sound path to calculate. The search ran in the learned potential PET-MAD, in a supercell of 48 atoms that repeats every 10.1 Å, with the crystal's lattice held. The vacancy and its saddles were then relaxed again in a cell of 288 atoms (16.5 Å), whose energies are given. The vacancy can rest in several forms. The lowest turned up only along one of the paths, and is on a single site (2 atoms of B have moved up to 1.2 Å). Another, which is 0.14 eV higher, is on a single site. Energies are counted from the vacancy's lowest form. The lowest hops are one of 2.92 Å along ⟨110⟩, with its saddle at 2.27 eV in the smaller cell; one of 4.13 Å along a, at 2.94 eV; one of 5.76 Å along c, at 3.26 eV. A saddle that is given only for the smaller cell couldn't be followed into the larger. Of 4 candidate hops, 3 were followed to a saddle. The search dropped 1 of the 4 beforehand, for lying over about 5 eV halfway or for sliding to another resting place. As the potential relaxes them, without DFT, the hops that it followed to a saddle cross the crystal in the ab plane at 2.27 eV, which fails a check and may be far off. That figure doesn't count as a value. Every barrier, place, length and energy here, but the perfect crystal's, comes from structures that the learned potential relaxed and DFT didn't. Within one search, any second potential only recalculates the energies, with no atom moved, and its figures aren't given here."]}, "run_times": {"this_calculation": ["The learned potential PET-MAD, relaxations and nudged elastic bands for a vacancy's hops, then single points of the smaller cell in PET-OMat (47 atoms, at least 3 paths, minima and saddles relaxed again with 287 atoms): 5.7 min on 16 vCPUs (AMD EPYC)."]}}